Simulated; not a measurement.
{"formula": "ZrIrP", "space_group": "P2_1/m", "property": "band gap", "method": {"name": "HSE06, without phonons or spin–orbit coupling, but for the values that name the coupling", "program": "dft", "known_error": "In our tests HSE06 closed several narrow gaps, of up to 0.3 eV, and an optical one of 0.75 eV. A zero can also be false where the real crystal has a lower symmetry."}, "caution": "The crystal's structure or ground state is in some doubt; see the notes after the results.", "structure": {"cell": {"a": 6.476, "b": 3.875, "c": 11.076, "beta": 90.44}, "sites": [["Zr", "2e", 0.0255, 0.25, 0.2113], ["Zr", "2e", 0.5287, 0.25, 0.1194], ["Zr", "2e", 0.6529, 0.25, 0.4212], ["Ir", "2e", 0.0172, 0.25, 0.5922], ["Ir", "2e", 0.1475, 0.25, 0.9582], ["Ir", "2e", 0.6338, 0.25, 0.7074], ["P", "2e", 0.2387, 0.25, 0.4171], ["P", "2e", 0.269, 0.25, 0.7505], ["P", "2e", 0.7605, 0.25, 0.9177]], "relaxed_in": "r²SCAN", "starting_structure": "a calculated one from the Alexandria database"}, "values": {"band_gap_eV": 0.0, "band_gap_with_spin_orbit_eV": 0.0}, "ground_state": {"method": "r²SCAN", "program": "dft", "energy_above_hull_meV_per_atom": 20, "band_gap_eV": 0.0, "band_gap_with_spin_orbit_eV": 0.0, "magnetic_order": "none"}, "notes_on_the_results": {"notes": ["When HSE06 is made self-consistent with spin–orbit coupling, any gap is still under 0.05 eV.", "The remaining notes are on the crystal's structure and ground state.", "The crystal lies 20 meV per atom above another structure of this formula, one built by analogy with a form of ZrRhP, in space group Pnma."]}, "run_times": {"this_property": ["HSE06 single point with band energies (18 atoms, 72 k-points, bands at 10 k-points): 78 s on 16 vCPUs (Intel Xeon).", "HSE06+SOC single point with band energies (18 atoms, 72 k-points, bands at 3 k-points): 13 min on 16 vCPUs (Intel Xeon).", "Together these used 3.9 vCPU-hours."]}}